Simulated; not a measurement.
{"formula": "SrZnPF", "space_group": "P4/nmm", "property": "point defect", "of": {"defect": "Pr on Sr's site"}, "method": {"name": "HSE06 supercell at one k-point, with the atoms held where r²SCAN left them after a search in PBEsol, and corrected for its size, with the 4f electrons of Pr held in the core, as many as Pr³⁺ has", "program": "VASP 6.6.1, with our DFT code for the band gap and the permittivities, and pydefect 0.10.1 for the correction", "known_error": "This sort of defect wasn't checked systematically, but donors' levels deeper than 0.1 eV were 0.3 eV from measured ones on average, and anion vacancies' 0.5 eV; any level at which the 4f shell of Pr gains or loses an electron is missing, and so is any charge that needs one."}, "notes": ["Charges from +1 to −1 were calculated, in a supercell of 64 atoms whose images lie 11.4 Å apart. There, at one mean-value k-point, away from Γ, VASP relaxed seven defect structures with PBEsol, and then, with r²SCAN, the best at each charge that the defect held. A relaxation stops, often at its first step in the second functional, once it is predicted to gain under 4 meV more in the first or 8 meV in the second, and that gain is counted. One that runs out of steps may have up to 50 meV left. The size correction (after Kumagai and Oba) uses a static permittivity of 12.1 to 16.5 by axis.", "Only the nearest neighbours are listed, so longer bonds may be left out.", "A shallow level's depth isn't the hybrid's own, since the model takes its mass and permittivity from the study in r²SCAN.", "The remaining notes are on the crystal's structure and ground state.", "The gap in r²SCAN is typically 20 to 30% too narrow, by our tests."], "caution": "Some of these results are doubtful; see the notes after them.", "values": {"host_band_gap_eV": 1.71, "stable_charges": [1, 0], "further_charges_may_be_stable": true, "transition_levels": [{"charges": "+1/0", "above_valence_band_eV": 1.7, "below_conduction_band_eV": 0.02, "kind": "shallow donor"}]}, "structure": {"origin_choice": 2, "cell": {"a": 4.013, "c": 9.014}, "sites": [["Sr", "2c", 0.25, 0.25, 0.3412], ["Zn", "2a", 0.75, 0.25, 0], ["P", "2c", 0.25, 0.25, 0.8392], ["F", "2b", 0.75, 0.25, 0.5]], "relaxed_in": "r²SCAN", "starting_structure": "a measured one from the Crystallography Open Database"}, "ground_state": {"method": "r²SCAN", "program": "our DFT code", "energy_above_hull_meV_per_atom": 0, "magnetic_order": "none"}, "notes_on_the_results": {"notes": ["VASP then ran HSE06 on two of the defect's structures and on the perfect cell, with the atoms held. Those are the states that were stable in r²SCAN or might become so, and the hybrid hasn't tested any other charge. The valence-band top is the perfect cell's highest level, moved by r²SCAN's step from its k-point to the true top, and the gap of 1.7 eV is HSE06's by our DFT code.", "As the Fermi level rises through the gap, the defect's charge goes from +1 to 0. (+1/0) is shallow: no deeper state of its electron was found, and a hydrogen-like model with a calculated band mass of 0.27 free-electron masses binds it by roughly 0.016 eV. No negative state was found to be stable in the gap.", "Counting from the valence-band top, the study from r²SCAN's energies, in the same gap, has (+1/0) shallow, about 0.016 eV from the conduction-band bottom by a hydrogen-like model.", "At a charge of +1, it has 4 F at 2.42 Å and 4 P at 3.17 Å, where Sr had 4 F at 2.46 Å and 4 P at 3.27 Å.", "In HSE06 some of the charge is in a band at a charge of 0, so that state is left out.", "The 4f electrons of Pr are held in the core, so any band edge, level or trapping that they would bring is left out. At a charge of −1 the extra electrons spread widely from each of the search's usual starting structures that settled in PBEsol, whose conduction band lies too low. So two distorted starting structures were relaxed again at a k-point where that band lies 0.79 eV higher. None gave a settled structure with those electrons localised in the gap. A DX centre isn't ruled out.", "These further numbers aren't settled. A state at a charge of 0 isn't counted, since some of the charge is in a band. If it is counted, then by HSE06's own states, at +1 and 0, (+1/0) lies 0.10 eV inside the conduction band. The energy of so spread an electron depends on the cell. At its one k-point, the perfect crystal's lowest empty level lies 0.43 eV above the conduction-band bottom, and the electron gains up to 0.11 eV by exchange with itself."]}, "run_times": {"this_property": ["Our DFT code, r²SCAN single point (8 atoms, 64 k-points): 5 s on 4 vCPUs (AMD EPYC).", "Our DFT code, HSE06 single point (8 atoms, 147 k-points): 21 s on 16 vCPUs (AMD EPYC).", "Our DFT code, r²SCAN single point with band energies (8 atoms, 128 k-points, bands at 4 k-points): 7 s on 4 vCPUs (AMD EPYC).", "Our DFT code, r²SCAN DFPT Γ-point phonons, permittivity and Born charges with their ground state (8 atoms, 144 k-points, 1,152-point k-mesh for the density and further k-points of its own for the field's response): 47 s on 16 vCPUs (AMD EPYC).", "pydefect, finite-size charge corrections, 7 runs: 2 to 3 s each on 4 vCPUs, summing to 15 s.", "Its runs, timed or not, include those on the perfect crystal, and the semilocal search for the defect's structures."]}}